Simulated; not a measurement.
{"formula": "Ca2InGe", "space_group": "Amm2", "property": "plasma frequency and Fermi velocity", "method": {"name": "r²SCAN", "program": "The DFT code and BoltzTraP2 26.3.1", "known_error": "In our tests on 28 metals, its plasma frequencies missed the measured ones by 13% in the median and were mostly too high, most of all in the magnets Fe and FeSn, at 1.7 and 2.6 times the measured."}, "notes": ["BoltzTraP2 interpolated the bands from 288 irreducible k-points. The sums over the Fermi surface are at 300 K, without spin–orbit coupling. The plasma frequency is Drude's, unscreened. All electrons are taken to have one mean free path λ, which isn't calculated. Correlations that make electrons heavier are left out."], "values": {"plasma_frequency_eV": 2.6, "rms_fermi_velocity_1e5_m_per_s": 5.66, "resistivity_times_mean_free_path_1e-16_ohm_m2": 42.4, "lowest_plasma_frequency_eV": 1.16, "highest_plasma_frequency_eV": 4.09, "resistivity_times_mean_free_path_along_best_axis_1e-16_ohm_m2": 17.5, "resistivity_times_mean_free_path_along_worst_axis_1e-16_ohm_m2": 169}, "structure": {"cell": {"a": 4.319, "b": 4.548, "c": 11.336}, "sites": [["Ca", "2a", 0, 0, 0], ["Ca", "2b", 0.5, 0, 0.2796], ["In", "2a", 0, 0, 0.709], ["Ge", "2b", 0.5, 0, 0.5581]], "relaxed_in": "r²SCAN", "starting_structure": "a calculated one from the Open Quantum Materials Database"}, "ground_state": {"method": "r²SCAN", "program": "dft", "energy_above_hull_meV_per_atom": 18, "magnetic_order": "none"}, "notes_on_the_results": {"notes": ["The plasma frequency is 4.09 eV along b, 1.48 along a and 1.16 along c, with a root mean square of 2.60. On their own k-mesh, these sums have 0.23 states per eV and atom at the Fermi level.", "The resistivity times λ is 17.5 × 10⁻¹⁶ Ω m² along b, 131 along a and 169 along c, with a harmonic mean of 42.4."]}, "run_times": {"this_property": ["r²SCAN single point with band energies, 3 runs (4 atoms, 400 k-points): from 19 s (bands at 125 k-points) to 32 s (bands at 320 k-points) on 4 vCPUs (AMD EPYC), summing to 73 s.", "BoltzTraP2, band interpolation and Boltzmann transport, 2 runs (4 atoms, 3 bands): 3 s (125 irreducible k-points) and 4 s (288 irreducible k-points) on 4 vCPUs (AMD EPYC).", "Together these used 5.3 vCPU-minutes."]}}